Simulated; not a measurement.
{"series": "CO through sheets with no defect", "what_changes": "the sheet", "about": "These values are gathered from the members' own records, and the series may have further members that aren't given here. A pair of members is compared in the methods that have both. The methods disagree on it if two put it in opposite orders, each by more than any stated margin, and it's otherwise too close to tell if one is within that margin. Signs are counted likewise. A percentage is null where the mean size is within the margin. Agreement between methods doesn't show that they're right.", "quantities": [{"quantity": "the lowest unbonded minimum that was found at the opening before any hump of the way through, from above, over the free gas and the empty sheet (negative where it binds), in eV", "methods_and_checks": ["Plane-wave PAW DFT in VASP 6.6.1, on a neutral, free-standing sheet. r²SCAN+rVV10 (in TaS₂ and NbS₂, rev-vdW-DF2) relaxed the minima and paths, which the learned potential PET-MAD-S 1.6 proposed, and the other functionals are single points at its structures. Energies are static, with no zero-point terms. This kind missed four of its five marks against measurements, in r²SCAN+rVV10, one of them only for want of two rates. The barriers out of bilayer silica's cage for Ar, Kr and Xe are 1% under, 11% over and 22% over those that we infer from release temperatures on Ru (Zhong et al., Adv. Funct. Mater. 29, 1806583), so their rise from Ar to Xe is 57% too steep. Ten wells on graphene are 19% deeper in all than values scaled from graphite's, and neon's twice as deep. Three wells' heights are within 4%. Of twelve measured limits on rates through perfect sheets, ten are met, and for two we have no rate. We found no measured barrier for a known vacancy, boundary or hole, so those are unchecked. The search can miss a lower path or minimum. Eight random cases were searched again, harder and from another seed: seven gave the same within 2 meV, and one a top 16% higher. In cells 1.8 times as large, three cases on graphene and h-BN had tops and wells within 7%. The other functionals are at the main one's lattice constant, so part of their spread is strain. In graphene and h-BN, RPBE gains about 0.8 eV for each Å by which the sheet's bonds lengthen in all, which can be most of a low barrier, and rev-vdW-DF2 a third of that. On the chalcogenides that turns the relaxations' noise into up to 0.01 eV, or all of helium's well. "], "members": [{"member": "graphene", "r²SCAN+rVV10": -0.13, "HSE06+D3(BJ)": -0.136, "rev-vdW-DF2": -0.126, "RPBE+D3(0)": -0.127}, {"member": "hexagonal bilayer SiO₂", "r²SCAN+rVV10": -0.124, "HSE06+D3(BJ)": -0.136, "rev-vdW-DF2": -0.105, "RPBE+D3(0)": -0.123}], "agreement": {"margin": 0.02, "all methods": {"on_each_member's_sign": {"agree": 2, "disagree": 0}, "on_each_pair's_order": {"agree": 0, "disagree": 0, "too_close_to_tell": 1}}, "HSE06+D3(BJ) against r²SCAN+rVV10": {"on_each_member's_sign": {"agree": 2, "disagree": 0}, "on_each_pair's_order": {"agree": 0, "disagree": 0, "too_close_to_tell": 1}, "mean_difference": -0.009, "mean_absolute_difference_as_percent_of_the_mean_size": 7.1, "mean_absolute_difference_in_changes_between_members_as_percent_of_their_mean_size": null}, "rev-vdW-DF2 against r²SCAN+rVV10": {"on_each_member's_sign": {"agree": 2, "disagree": 0}, "on_each_pair's_order": {"agree": 0, "disagree": 0, "too_close_to_tell": 1}, "mean_difference": 0.0115, "mean_absolute_difference_as_percent_of_the_mean_size": 9.1, "mean_absolute_difference_in_changes_between_members_as_percent_of_their_mean_size": null}, "RPBE+D3(0) against r²SCAN+rVV10": {"on_each_member's_sign": {"agree": 2, "disagree": 0}, "on_each_pair's_order": {"agree": 0, "disagree": 0, "too_close_to_tell": 1}, "mean_difference": 0.002, "mean_absolute_difference_as_percent_of_the_mean_size": 1.6, "mean_absolute_difference_in_changes_between_members_as_percent_of_their_mean_size": null}}}]}